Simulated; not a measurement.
{"formula": "EuBe13", "space_group": "Fm-3c", "property": "optical response and colour of a metal", "method": {"name": "r²SCAN", "program": "dft", "known_error": "In our tests on 21 metals, its reflectance near 633 nm missed the measured one by 4 percentage points in the median, but by 19 to 28 in copper, TiN and AuAl₂, and in an earlier test by 38 in VN."}, "notes": ["The spectrum is that of independent particles, without local fields or spin–orbit coupling. The free electrons' damping isn't calculated, but taken as 0.1 eV. The transitions between bands are smeared by 0.1 eV, and their lifetimes, which would smooth peaks and dips, are left out.", "A reflectance is a flat surface's at normal incidence, and the colour is that of its mirror reflection in daylight. They and ε are means over polarisations. The film is free-standing and has that mean ε, and the sunlight is AM1.5G. The sphere is far smaller than the wavelength, and a value for a range is a mean over photon energy.", "These are the figures of the magnetic order that is given, and can change much with that order. The plasma energy and colour can be far off if the moments are false. r²SCAN misplaces the f levels of Eu, so the transitions from or to them are unreliable.", "The lowest plasmon is taken as the first energy at which ε₁ rises through zero with an ε₂ under 2, or under 5 if that zero is sharp. The strongest peak of energy loss can lie far higher. Over 8 eV ε₁ often grazes zero, so the plasmon can be many eV wide, and another zero could have counted. Its energy hasn't been tested against measurement.", "The remaining notes are on the crystal's structure and ground state.", "r²SCAN puts Eu's filled 4f levels too high, which narrows the gap of a compound of divalent Eu or closes it, and its volume can be 5% too small. It also binds trivalent Eu too weakly, by about 0.6 eV for each Eu atom beyond its usual error, in our test against measurement.", "r²SCAN can choose the wrong magnetic order in a metal."], "values": {"unscreened_plasma_energy_of_free_electrons_eV": 2.91, "lowest_plasmon_eV": 16.85, "interband_onset_eV": null, "reflectance_percent": {"450 nm": 44, "550 nm": 52, "633 nm": 52, "650 nm": 53}, "permittivity_at_633_nm": {"ε1": -0.1, "ε2": 18}, "interband_ε2": {"0.5 eV": 61, "0.75 eV": 39, "1 eV": 28, "1.25 eV": 32, "1.5 eV": 25, "2 eV": 18, "3 eV": 12, "5 eV": 10}, "plasmonic_quality_−ε1/ε2_at_633_nm": 0.01, "colour_CIELAB": {"L*": 77, "a*": 0, "b*": 7, "C*": 7}, "sunlight_absorbed_by_an_opaque_piece_percent": 45, "daylight_through_a_10_nm_film_percent": 28, "absorption_of_a_small_sphere_in_water_um2_per_um3": {"400 to 700 nm": 17, "700 to 1350 nm": 5.4}, "mean_interband_ε2_from_800_to_2500_nm": 34}, "structure": {"cell": {"a": 10.291}, "sites": [["Eu", "8a", 0.25, 0.25, 0.25], ["Be", "8b", 0, 0, 0], ["Be", "96i", 0, 0.1125, 0.1761]], "relaxed_in": "r²SCAN", "starting_structure": "a calculated one from the Materials Project"}, "ground_state": {"method": "r²SCAN", "program": "dft", "energy_above_hull_meV_per_atom": 0, "magnetic_order": "ferromagnetic"}, "notes_on_the_results": {"notes": ["The mean ε₁ first rises through zero at 0.98 eV, but with an ε₂ of 29 that is too damped to count as a plasmon. The lowest zero that is sharp, or has little loss, is the plasmon at 16.85 eV.", "Up to 8 eV, the mean ε₂ of the transitions between bands has a local peak of 15 at 4.5 eV. It is already over 1 at 0.3 eV, the lowest energy that is looked at, so no onset is given. A clear window, in which it stays under 1 just above the plasmon, is looked for only where the plasmon lies under 5 eV.", "The absorption of a small sphere of it in water has no strong, clear peak between 0.5 and 5 eV, but rises to 51 μm² per μm³ by 5 eV. The sphere's plasmon needs ε₁ near −3.5 and a small ε₂."]}, "run_times": {"this_property": ["r²SCAN single point with independent-particle optics (28 atoms, 7×7×7 k-mesh, 117 empty bands, spin-polarised): 3.4 min on 16 vCPUs (AMD EPYC)."]}}